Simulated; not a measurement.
{"formula": "NdNiIn", "space_group": "P-62m", "property": "orbital make-up of the electronic states", "method": {"name": "r²SCAN, with Löwdin's projections of the states", "program": "our DFT code", "known_error": "In our tests on 61 crystals, our DFT code and VASP agreed within 0.05 eV on a centre and 1 point on a share nine times in ten, but another choice of orbitals often changes a share by 10 to 60% of itself, and typically moves a centre by 0.1 eV, or by 0.3 for an early metal's d and 0.7 for a metal's p."}, "notes": ["Our DFT code projects the states on free atoms' orbitals, made orthogonal by Löwdin's method, and our own script averages over energy, so counts and shares are approximate.", "A shell's centre is the mean energy of the middle 80% of its filled states, over all its element's atoms, and its marks are the means around their 10% and 90% points. Its count includes its share of the bonds, so a formally empty shell has one too.", "Energies are from the Fermi level, and states are counted down to −12 eV, or −17 for Nd 5d, In 5s and In 5p. A shell may have gaps between its marks, so its centre is a mean and needn't be a level. Weight in a distant band can pull a mark far out, and the centre too.", "Densities of states are of both spins, and are converged to about 5%, except beside narrow peaks and in dips. Those at the Fermi level are averaged over about 0.1 eV, so beside a steep edge they take in its tail.", "The rest of the states lies in shells that aren't named, such as most elements' outer s, or in no orbital, as between the atoms. Most metals' empty p shells aren't projected on, so their neighbours' counts and shares take in part of that weight.", "The d shell of Nd is wide enough to take in part of the neighbours' states, so its weight in the filled states and at the Fermi level can be too high.", "These states are calculated without spin–orbit coupling, which would split In 5p.", "The remaining notes are on the crystal's structure and ground state.", "Nd is calculated as trivalent, with its 4f electrons held in the core, so their moment and levels are left out. Its PAW file is pslibrary's, regenerated with an added f projector that was set by agreement with VASP."], "caution": "The crystal's structure or ground state is in some doubt; see the notes after the results.", "values": {"filled_shells": {"Nd 5d": {"electrons_per_atom": 2.3, "centre_eV": -2.02, "lower_mark_eV": -5.0, "upper_mark_eV": -0.3}, "Ni 3d": {"electrons_per_atom": 8.9, "centre_eV": -1.59, "lower_mark_eV": -2.3, "upper_mark_eV": -1.0}, "In 5s": {"electrons_per_atom": 1.2, "centre_eV": -5.74, "lower_mark_eV": -7.7, "upper_mark_eV": -2.5}, "In 5p": {"electrons_per_atom": 2.2, "centre_eV": -2.27, "lower_mark_eV": -5.3, "upper_mark_eV": -0.3}}, "states_at_the_fermi_level_per_eV_per_atom": 0.95, "mean_states_per_eV_per_atom_in_ranges_from_the_fermi_level": {"−1.5 to 0 eV": 1.25, "−0.3 to 0 eV": 0.77, "0 to 0.3 eV": 0.66, "0 to 1.5 eV": 0.55}, "shares_at_the_fermi_level_percent": {"Nd 5d": 37, "In 5p": 32, "Ni 3d": 22, "In 5s": 1, "the rest": 8}, "states_at_the_fermi_level_per_eV_per_atom_of_its_element": {"Nd 5d": 1.06, "Ni 3d": 0.63, "In 5s": 0.043, "In 5p": 0.91}}, "structure": {"cell": {"a": 7.514, "c": 3.934}, "sites": [["Nd", "3f", 0.4156, 0, 0], ["Ni", "1a", 0, 0, 0], ["Ni", "2d", "1/3", "2/3", 0.5], ["In", "3g", 0.7543, 0, 0.5]], "relaxed_in": "r²SCAN", "starting_structure": "a calculated one from the Materials Project"}, "ground_state": {"method": "r²SCAN", "program": "our DFT code", "energy_above_hull_meV_per_atom": 4, "magnetic_order_without_4f_moments": "none"}, "notes_on_the_results": {"notes": ["Within 1.5 eV of the Fermi level the density of states, per eV and atom and averaged over about 0.1 eV, is highest (4.04) at the lower end of that range. Within 1.5 eV of the Fermi level it is lowest (0.42) at +0.80 eV.", "The remaining notes are on the crystal's structure and ground state.", "Learned potentials relaxed some other structures of this formula and put them higher, and DFT didn't calculate them, so one may still be lower."]}, "run_times": {"this_property": ["Our DFT code, r²SCAN single point with density of states (9 atoms, 324 k-points, 1,700-point k-mesh for the density of states): 35 s on 16 vCPUs (AMD EPYC)."]}}